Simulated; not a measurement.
{"formula": "LiNiPtO4", "space_group": "Imma", "property": "Bader charges", "method": {"name": "r²SCAN+U (U = 2.4 eV on Ni), with Bader's analysis of the density", "program": "our DFT code", "known_error": "In our tests on over 100 crystals, our DFT code's and VASP's mean charges of an element differed by 0.01 e in the median, and by about 0.3 e at most, in perchlorates, where our DFT code's match a calculation with all the electrons."}, "notes": ["A Bader charge is not an oxidation state: in a salt it's usually smaller, and in an alloy it also counts how the atoms share the space.", "Our own script averages the atoms' charges, and gives any maximum of the density on a bond between two like atoms of a non-metal or metalloid to those atoms.", "The values leave out spin–orbit coupling.", "The remaining notes are on the crystal's structure and ground state.", "In our tests on oxides, the gap in r²SCAN with a U missed measured ones by 0.5 eV on average, and was about as often too wide as too narrow.", "r²SCAN+U can choose the wrong magnetic order, or give one to a crystal that really has none."], "caution": "The crystal's structure or ground state is in some doubt; see the notes after the results.", "values": {"mean_charges_e": {"Li": 0.91, "Ni": 1.44, "Pt": 1.63, "O": -0.99}, "mean_basin_volumes_Å3": {"Li": 3.3, "Ni": 7.7, "Pt": 12.5, "O": 12.6}}, "structure": {"cell": {"a": 5.666, "b": 6.096, "c": 8.559}, "sites": [["Li", "4e", 0, 0.25, 0.6373], ["Ni", "4c", 0.25, 0.25, 0.25], ["Pt", "4a", 0, 0, 0], ["O", "8h", 0, 0.0385, 0.2319], ["O", "8i", 0.2328, 0.25, 0.0044]], "relaxed_in": "r²SCAN+U (U = 2.4 eV on Ni)", "starting_structure": "a calculated one from the Alexandria database"}, "ground_state": {"method": "r²SCAN+U", "program": "our DFT code", "energy_above_hull_meV_per_atom": 0, "magnetic_order": "antiferromagnetic", "kind_of_order_is_decided_in_this_method": false}, "notes_on_the_results": {"notes": ["The remaining notes are on the crystal's structure and ground state.", "The magnetic order is undecided, since the lowest states are too close to rank with confidence.", "The gap depends on the order: in r²SCAN+U and on the same k-points, another state, with a net moment of 1.0 μB per formula unit, has a gap that is 0.06 eV narrower."]}, "run_times": {"this_property": ["Our DFT code, r²SCAN+U single point with Bader charges (28 atoms, 144 k-points, spin-polarised): 1.8 min on 16 vCPUs (Intel Xeon)."]}}